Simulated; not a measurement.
{"formula": "HfTeS4", "space_group": "C2/m", "property": "band gap under pressure", "method": {"name": "r²SCAN+rVV10, from cells of slightly less and more volume with the shape and atoms relaxed, at 0 K", "program": "dft", "known_error": "In our tests of r²SCAN on nine mostly stiff crystals without moments, the gap's dE/d ln V was on average 1.0 eV from the measured one and its dE/dP 7 meV per GPa, though a soft crystal's error per GPa can be many times that."}, "notes": ["Its molecules, chains or layers are only weakly bound to one another, so the modulus, and any slope per GPa, is rough.", "The slopes leave out spin–orbit coupling, which can change them.", "The remaining notes are on the crystal's structure and ground state.", "Without spin–orbit coupling, a narrow gap in r²SCAN+rVV10 of a compound of Sb, Te, Hg or Tl can be too wide as well as too narrow."], "values": {"gap_slope_with_pressure_meV_per_GPa": -70.8, "gap_slope_with_log_volume_eV": 1.84, "least_direct_gap_slope_with_log_volume_eV": 1.64, "hydrostatic_bulk_modulus_GPa": 26.1}, "structure": {"cell": {"a": 13.364, "b": 3.699, "c": 6.54, "beta": 118.66}, "sites": [["Hf", "2a", 0, 0, 0], ["Te", "2d", 0, 0.5, 0.5], ["S", "4i", 0.1262, 0, 0.8047], ["S", "4i", 0.3786, 0, 0.7204]], "relaxed_in": "r²SCAN+rVV10", "starting_structure": "a calculated one from the Alexandria database"}, "ground_state": {"method": "r²SCAN+rVV10", "program": "dft", "energy_above_hull_meV_per_atom": 72, "band_gap_eV": 1.13, "band_gap_with_spin_orbit_eV": 1.03, "magnetic_order": "none"}, "notes_on_the_results": {"notes": ["With 2% less and more volume (steps of 0.02 in ln V), and the shape and atoms relaxed, the pressure changes by +0.58 and −0.46 GPa, which is a bulk modulus of 26.1 GPa. Each 1% of volume changes a by 0.63%, b by 0.12% and c by 0.10%, and the angles too.", "The r²SCAN+rVV10 gap changes by −39 meV when squeezed and by +35 meV when stretched, so dE/d ln V is 1.84 eV and dE/dP is −70.8 meV per GPa.", "The least direct gap changes by −36 meV when squeezed and by +30 meV when stretched, so its dE/d ln V is 1.64 eV and its dE/dP is −62.8 meV per GPa."]}, "run_times": {"this_property": ["r²SCAN+rVV10 relaxation in a fixed cell, 9 runs (6 atoms, 288 k-points): from 6 s (1 step) to 15 s (4 steps) on 16 vCPUs (AMD EPYC), summing to 88 s.", "r²SCAN+rVV10 single point with band energies, 3 runs (6 atoms, bands at 75 k-points): from 9 s (72 k-points) to 10 s (60 k-points) on 4 vCPUs (AMD EPYC), summing to 28 s.", "Together these used 25 vCPU-minutes."]}}